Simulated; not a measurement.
{"formula": "Sm2OSeF2", "space_group": "P6_3/m", "property": "lattice thermal conductivity", "of": {"temperature_K": 600}, "method": {"name": "the phonons' Boltzmann equation with three-phonon, four-phonon and isotope scattering, and wave-like tunnelling between branches, on forces from r²SCAN", "program": "Our DFT code, phono3py 4.13 and FourPhonon 1.3, with our own scripts for the force constants", "known_error": "In our test of r²SCAN near 300 K on 44 crystals that are bonded in three dimensions, it lay typically 13% above single crystals' measured values and 50% above polycrystals', and one in ten was off by a factor of 2."}, "notes": ["The crystal is taken as perfectly ordered, and any mixing of its elements on one kind of site, as in a solid solution, would usually lower the conductivity, and greatly if their masses differ widely.", "The conductivity is a mean over directions, for the perfect lattice as it is at 0 K, whether or not that survives to this temperature.", "The force constants were fitted to the forces in 40 randomly displaced supercells, with Born charges found by perturbation theory in our DFT code with r²SCAN.", "The strongest bonds set the cubic forces' share, which says little of a loosely held atom.", "The carriers' medians are weighted by the heat that each mode carries, and that of the free path needn't be the product of the other two. These medians follow whichever modes still carry the heat, so more scattering can raise them.", "The carriers' speed along a direction is only its part that way, and the figures that name no direction are of the mean.", "Branches are counted from the lowest at each wavevector.", "The phonons' mesh has 135 wavevectors, and a listed mode's share of the heat is that of all its equivalent wavevectors together. The modes nearest Γ also stand for the longer waves that the mesh misses, so their shares, and those of the lowest frequencies, depend on the mesh.", "Tunnelling between branches is in the conductivity, and is left out of the shares of the heat and of the medians.", "The 4f levels of Sm, which scatter phonons and hold heat in a real crystal, are left out.", "An element's sites are numbered in the order in which the structure lists them.", "Wavevectors q are in the reciprocal axes of the conventional cell.", "Our tests of these vibrations against measurement had no crystal with a partly filled 4f shell in the core.", "The remaining notes are on the crystal's structure and ground state.", "Sm is calculated as trivalent, with its 4f electrons held in the core, so their moment and levels are left out. Its PAW file is pslibrary's, regenerated with an added f projector that was set by agreement with VASP.", "Sm's empty 4f level may really lie below the conduction band, and narrow the gap.", "The gap in r²SCAN is usually too narrow, unless a real 4f level lies inside it."], "values": {"conductivity_W_per_m_K": 1.9, "conductivity_by_axis_W_per_m_K": {"a": 1.2, "b": 1.2, "c": 3.2}, "isotopically_pure_conductivity_W_per_m_K": 1.9, "conductivity_in_100_nm_grains_W_per_m_K": 1.6, "conductivity_by_axis_within_one_100_nm_grain_W_per_m_K": {"a": 0.99, "b": 0.99, "c": 2.8}, "frequency_below_which_heat_is_carried_in_100_nm_grains_cm-1": {"50%": 61, "90%": 144}, "percent_of_heat_by_the_lowest_three_branches_in_100_nm_grains": 48, "lattice_thermal_diffusivity_mm2_per_s": 0.8, "isochoric_heat_capacity_MJ_per_m3_K": 2.35, "heat_carriers": {"median_free_path_nm": 12, "median_speed_km_per_s": 2.2, "median_lifetime_ps": 5.7, "percent_of_heat_capacity_that_carries_half_the_heat": 0.89}, "heat_carriers_along_the_best_direction": {"median_speed_km_per_s": 1.6, "median_lifetime_ps": 4.1, "percent_of_heat_capacity_that_carries_half_the_heat": 1.6}, "heat_carriers_along_the_worst_direction": {"median_speed_km_per_s": 1.5, "median_lifetime_ps": 12, "percent_of_heat_capacity_that_carries_half_the_heat": 0.14}, "frequency_below_which_heat_is_carried_cm-1": {"50%": 52, "90%": 136}, "percent_of_heat_by_frequency_cm-1": {"0 to 40": 31, "40 to 60": 24, "60 to 80": 15, "80 to 100": 11, "100 to 120": 6, "120 to 140": 4, "140 to 160": 3, "160 to 180": 1, "over 180": 5}, "percent_of_heat_by_branch": {"1": 19, "2": 17, "3": 20, "4": 6, "5": 4, "6": 5, "7 to 108": 29}, "modes_that_carry_the_most_heat": [{"branch": 3, "at": "q = (1/3, 0, 0)", "equivalent_wavevectors": 6, "frequency_cm-1": 42, "speed_km_per_s": 3.5, "lifetime_ps": 13, "percent_of_heat": 6.9}, {"branch": 3, "at": "q = (0, 0, 1/15)", "equivalent_wavevectors": 2, "frequency_cm-1": 31, "speed_km_per_s": 5.2, "lifetime_ps": 30, "percent_of_heat": 6.4}, {"branch": 2, "at": "q = (1/3, 0, 1/15)", "equivalent_wavevectors": 12, "frequency_cm-1": 31, "speed_km_per_s": 2.6, "lifetime_ps": 12, "percent_of_heat": 6.0}, {"branch": 1, "at": "q = (1/3, 0, 0)", "equivalent_wavevectors": 6, "frequency_cm-1": 23, "speed_km_per_s": 2.2, "lifetime_ps": 26, "percent_of_heat": 5.6}, {"branch": 1, "at": "q = (1/3, 0, 1/15)", "equivalent_wavevectors": 12, "frequency_cm-1": 28, "speed_km_per_s": 2.3, "lifetime_ps": 14, "percent_of_heat": 5.0}, {"branch": 6, "at": "q = (1/3, 0, 2/15)", "equivalent_wavevectors": 12, "frequency_cm-1": 70, "speed_km_per_s": 3.6, "lifetime_ps": 4.7, "percent_of_heat": 3.0}, {"branch": 4, "at": "q = (1/3, 0, 1/15)", "equivalent_wavevectors": 12, "frequency_cm-1": 49, "speed_km_per_s": 2.4, "lifetime_ps": 6.9, "percent_of_heat": 2.8}, {"branch": 2, "at": "q = (1/3, 0, 2/15)", "equivalent_wavevectors": 12, "frequency_cm-1": 40, "speed_km_per_s": 2.4, "lifetime_ps": 9.4, "percent_of_heat": 2.7}], "heat_capacity_weighted_anharmonic_linewidth_percent_of_frequency": 3.8, "cubic_forces_at_classical_thermal_displacements_percent_of_harmonic": 23, "four_phonon_percent_of_heat_carrying_phonons_scattering": 9, "tunnelling_percent_of_conductivity": 21}, "structure": {"cell": {"a": 13.617, "c": 3.822}, "sites": [["Sm", "6h", 0.0553, 0.2888, 0.25], ["Sm", "6h", 0.1183, 0.6035, 0.25], ["O", "6h", 0.4269, 0.0147, 0.25], ["Se", "6h", 0.4865, 0.2812, 0.25], ["F", "6h", 0.0669, 0.7522, 0.25], ["F", "6h", 0.2088, 0.1072, 0.25]], "relaxed_in": "r²SCAN", "starting_structure": "a calculated one from the Materials Project"}, "ground_state": {"method": "r²SCAN", "program": "our DFT code", "energy_above_hull_meV_per_atom": 0, "magnetic_order_without_4f_moments": "none"}, "notes_on_the_results": {"notes": ["The conductivity would be 8% higher without four-phonon scattering, and unchanged in the relaxation-time approximation.", "Our own correction for the longest sound waves, which phono3py's mesh samples poorly, gives 11% of the conductivity.", "The grains' walls are taken to scatter every phonon. The conductivity in grains includes 0.40 W/(m K) of tunnelling, which was calculated again with the walls' scattering added to the modes' widths. The values by axis within one grain include tunnelling.", "Tunnelling isn't calculated again for the mean values without four-phonon scattering and with one isotope of each element, but is held at 0.40 W/(m K).", "By the fitted force constants, the lowest optical mode at Γ is 57 cm⁻¹, moving the atoms mostly perpendicular to c, with 82% of its kinetic energy on Sm (41% on Sm2 and 41% on Sm1); and the lowest mode of the waves that double the cell, at M, is 31 cm⁻¹, moving the atoms mostly perpendicular to c, with 72% of its kinetic energy on Sm (38% on Sm2 and 33% on Sm1) and 17% on Se. Under 40 cm⁻¹ the fit can be off by tens of cm⁻¹, and can hide a weak instability. A mode can be low because its atoms are heavy, so these shares needn't show which atom is held most loosely.", "A separate calculation of its harmonic spectrum, by frozen waves, found no imaginary mode at its own wavevectors."]}, "run_times": {"this_property": ["Drawing of randomly displaced supercells: 3 s on 4 vCPUs (AMD EPYC).", "Our DFT code, r²SCAN single point, 44 runs: from 10 s (108 atoms, 2 k-points) to 1.7 min (108 atoms, 2×2×2 k-mesh) on 16 vCPUs, summing to 24 min.", "Our DFT code, r²SCAN DFPT permittivity and Born charges with their ground state (36 atoms, 24 k-points, 160-point k-mesh for the field's response in a reduced basis): 7.5 min on 16 vCPUs (AMD EPYC).", "phono3py and FourPhonon, phonon Boltzmann transport with three-phonon scattering and randomly sampled four-phonon processes, after a fit of force constants to given forces (36 atoms, 135 three-phonon q-points): 7.1 min on 16 vCPUs (Intel Xeon).", "Together these used 10 vCPU-hours."]}}